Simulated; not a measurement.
{"formula": "C7H4O3S", "space_group": "P2_1/c", "property": "orbital make-up of the electronic states", "method": {"name": "r²SCAN+rVV10, with Löwdin's projections of the states", "program": "our DFT code", "known_error": "In our tests on 61 crystals, our DFT code and VASP agreed within 0.05 eV on a centre and 1 point on a share nine times in ten, but another choice of orbitals often changes a share by 10 to 60% of itself, and typically moves a centre by 0.1 eV, or by 0.3 for an early metal's d and 0.7 for a metal's p."}, "notes": ["Our DFT code projects the states on free atoms' orbitals, made orthogonal by Löwdin's method, and our own script averages over energy, so counts and shares are approximate.", "A shell's centre is the mean energy of the middle 80% of its filled states, over all its element's atoms, and its marks are the means around their 10% and 90% points. Its count includes its share of the bonds, so a formally empty shell has one too.", "Energies are from the valence-band top, and states are counted down to −12 eV. A shell may have gaps between its marks, so its centre is a mean and needn't be a level. Weight in a distant band can pull a mark far out, and the centre too.", "The shares of the highest filled and the lowest empty state are means over any states that are degenerate with them. Those within 0.3 eV can differ, since a flatter band nearby can outweigh that state.", "The rest of the states lies in shells that aren't named, such as most elements' outer s, or in no orbital, as between the atoms.", "The remaining notes are on the crystal's structure and ground state.", "In a crystal of molecules, the gap in r²SCAN+rVV10 was typically 35 to 45% narrower than by G₀W₀ in our tests."], "caution": "Some of these results are doubtful; see the notes after them.", "structure": {"cell": {"a": 3.697, "b": 10.659, "c": 16.322, "beta": 91.99}, "sites": [["C", "4e", 0.0428, 0.1473, 0.4146], ["C", "4e", 0.0478, 0.1642, 0.8302], ["C", "4e", 0.1035, 0.5938, 0.6082], ["C", "4e", 0.1176, 0.209, 0.3431], ["C", "4e", 0.1107, 0.7188, 0.0238], ["C", "4e", 0.1805, 0.653, 0.5351], ["C", "4e", 0.3347, 0.2273, 0.2146], ["H", "4e", 0.101, 0.0486, 0.4235], ["H", "4e", 0.1645, 0.4953, 0.6169], ["H", "4e", 0.3018, 0.6003, 0.4864], ["H", "4e", 0.3148, 0.7153, 0.9171], ["O", "4e", 0.1884, 0.6588, 0.9539], ["O", "4e", 0.2718, 0.1491, 0.2781], ["O", "4e", 0.4825, 0.1888, 0.1542], ["S", "4e", 0.1828, 0.1199, 0.7328]], "relaxed_in": "r²SCAN+rVV10", "starting_structure": "a measured one from the Crystallography Open Database"}, "values": {"filled_shells": {"C 2p": {"electrons_per_atom": 2.6, "centre_eV": -5.56, "lower_mark_eV": -10.4, "upper_mark_eV": -1.0}, "H 1s": {"electrons_per_atom": 0.6, "centre_eV": -6.67, "lower_mark_eV": -10.8, "upper_mark_eV": -3.8}, "O 2p": {"electrons_per_atom": 4.5, "centre_eV": -5.31, "lower_mark_eV": -9.7, "upper_mark_eV": -2.1}, "S 3p": {"electrons_per_atom": 3.8, "centre_eV": -4.04, "lower_mark_eV": -8.6, "upper_mark_eV": -1.4}}, "shares_within_0.3_eV_of_the_valence_band_top_percent": {"C 2p": 61, "O 2p": 23, "S 3p": 14, "the rest": 1}, "shares_within_0.3_eV_of_the_conduction_band_bottom_percent": {"C 2p": 59, "O 2p": 21, "S 3p": 10, "H 1s": 1, "the rest": 10}, "shares_of_the_highest_filled_state_percent": {"C 2p": 62, "O 2p": 23, "S 3p": 14, "the rest": 1}, "shares_of_the_lowest_empty_state_percent": {"C 2p": 47, "O 2p": 19, "S 3p": 16, "H 1s": 2, "the rest": 16}}, "ground_state": {"method": "r²SCAN+rVV10", "program": "our DFT code", "energy_above_hull_meV_per_atom": 222, "magnetic_order": "none"}, "notes_on_the_results": {"notes": ["What a shell has below the lowest energy that is counted, as in the 2s bands of N, O and F, is left out, so its count can be short. That limit may run through a band here, so the marks and centres of C 2p and H 1s may depend on it."]}, "run_times": {"this_property": ["Our DFT code, r²SCAN+rVV10 single point with density of states (60 atoms, 63 k-points, 360-point k-mesh for the density of states): 4.1 min on 16 vCPUs (Intel Xeon)."]}}